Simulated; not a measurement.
{"formula": "V2GaGe2", "space_group": "Cmce", "property": "relaxed structure and formation energy", "method": {"name": "r²SCAN", "program": "dft", "known_error": "On magnetic metals in our tests, it missed measured formation enthalpies by 0.08 eV per atom and volumes by 2% on average. Its competing phases and elements may have used any of our builds. Put on one zero, their energies agreed within 0.13 meV per atom in nine of ten, but about one magnetic run in fifty ended in another state."}, "notes": ["A learned potential took the relaxation's first steps, and DFT finished it. No distortion of lower symmetry was looked for, except any that an order of spins or orbitals brings, so the crystal may be unstable against one.", "The hull is built from a list of measured and predicted phases of these elements, in the same method. Most of those were relaxed by a learned potential and then loosely by DFT, which in a few left the potential's cell as it was.", "In our tests the cohesive energies of 22 transition metals missed by 0.4 eV per atom on average, and a compound carries its elements' errors in proportion.", "The states at the Fermi level are averaged over about 0.1 eV.", "A label such as V1 counts that element's sites, in the structure's order.", "The formation energy is relative to bcc V, α-Ga and diamond Ge.", "Our list of phases has no other structure of this formula, so none was compared."], "caution": "Some of these results are doubtful; see the notes after them.", "structure": {"cell": {"a": 5.235, "b": 18.262, "c": 6.274}, "sites": [["V", "8e", 0.25, 0.1673, 0.25], ["V", "8f", 0, 0.0827, 0.5579], ["Ga", "8e", 0.25, 0.022, 0.25], ["Ge", "8f", 0, 0.118, 0.9341], ["Ge", "8f", 0, 0.2231, 0.5743]], "relaxed_in": "r²SCAN", "before_relaxation": {"source": "a calculated one from the Open Quantum Materials Database", "space_group": "Cmce", "cell": {"a": 5.269, "b": 18.3, "c": 6.286}, "sites": [["V", "8e", 0.25, 0.1666, 0.25], ["V", "8f", 0, 0.0829, 0.5554], ["Ga", "8e", 0.25, 0.0215, 0.25], ["Ge", "8f", 0, 0.1192, 0.9315], ["Ge", "8f", 0, 0.2229, 0.5774]]}}, "values": {"formation_energy_eV_per_atom": -0.236, "energy_above_hull_meV_per_atom": 65, "cohesive_energy_eV_per_atom": 4.22, "band_gap_eV": 0.0, "states_at_fermi_level_per_eV_per_atom": 0.53, "unenhanced_sommerfeld_coefficient_mJ_per_K2_per_mol_of_atoms": 1.25, "density_g_per_cm3": 7.02, "volume_Å3_per_atom": 14.99, "magnetic_order": "antiferromagnetic", "kind_of_order_is_decided_in_this_method": true, "net_moment_μB_per_formula_unit": 0.0, "dimensions_of_bonding": 3, "is_polar": false, "nearest_neighbours_Å": {"V–Ge": 2.45, "V–Ga": 2.58}, "neighbours": {"V1": "6 Ge (2 at 2.54 and 4 at 2.63 Å), 4 V (2 at 2.62 and 2 at 2.80 Å) and 1 Ga at 2.65 Å", "V2": "4 Ge (1 at 2.45, 1 at 2.57 and 2 at 2.70 Å), 4 Ga (2 at 2.58 and 2 at 2.61 Å) and 3 V (2 at 2.80 and 1 at 3.11 Å)", "Ga": "5 V (2 at 2.58, 2 at 2.61 and 1 at 2.65 Å), 4 Ga (2 at 2.62 and 2 at 3.24 Å) and 4 Ge (2 at 2.95 and 2 at 3.10 Å)", "Ge1": "5 V (1 at 2.45, 2 at 2.54 and 2 at 2.70 Å), 4 Ga (2 at 2.95 and 2 at 3.10 Å) and 2 Ge at 2.96 and 3.03 Å", "Ge2": "5 V (1 at 2.57 and 4 at 2.63 Å) and 4 Ge (2 at 2.95, 1 at 2.96 and 1 at 3.03 Å)"}, "lowest_mixture_of_other_formulas": [{"formula": "V5Ge3", "space_group": "I4/mcm", "share_of_atoms": 0.512, "formation_energy_eV_per_atom": -0.422, "structure_is_from": "the Materials Project"}, {"formula": "V2Ga5", "space_group": "P4/mbm", "share_of_atoms": 0.28, "formation_energy_eV_per_atom": -0.305, "structure_is_from": "the Materials Project"}, {"formula": "Ge", "share_of_atoms": 0.208}], "energy_above_that_mixture_meV_per_atom": 65}, "notes_on_the_results": {"notes": ["The relaxed crystal is itself among the listed phases, one built by analogy.", "Only some starts reach its moments, and DFT often gives such a metal moments that the real one lacks, so this one's may not be real."]}, "run_times": {"relaxation_and_ground_state": ["The learned potential PET-OMat, first guess at the structure, which DFT may not use (20 atoms): 11 s on 4 vCPUs (AMD EPYC).", "r²SCAN single point, 2 runs (20 atoms, 36 k-points, spin-polarised): 20 to 23 s each on 4 vCPUs (AMD EPYC).", "r²SCAN single point, 17 runs: from 6 s (20 atoms, 200 k-points, light settings) to 2.2 min (20 atoms, 200 k-points, spin-polarised, light settings) on 16 vCPUs, summing to 13 min.", "r²SCAN relaxation, 5 runs (spin-polarised): from 61 s (40 atoms, 60 k-points, 6 steps) to 91 s (20 atoms, 144 k-points, 10 steps) on 16 vCPUs, summing to 6.8 min.", "r²SCAN single point with band energies (40 atoms, 144 k-points, bands at 98 k-points, spin-polarised): 94 s on 16 vCPUs (AMD EPYC).", "Together these used 5.7 vCPU-hours."]}}